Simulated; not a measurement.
{"formula": "Ca3Mg2Al", "space_group": "Cmmm", "property": "orbital make-up of the electronic states", "method": {"name": "r²SCAN, with Löwdin's projections of the states", "program": "our DFT code", "known_error": "In our tests on 61 crystals, our DFT code and VASP agreed within 0.05 eV on a centre and 1 point on a share nine times in ten, but another choice of orbitals often changes a share by 10 to 60% of itself, and typically moves a centre by 0.1 eV, or by 0.3 for an early metal's d and 0.7 for a metal's p."}, "notes": ["Our DFT code projects the states on free atoms' orbitals, made orthogonal by Löwdin's method, and our own script averages over energy, so counts and shares are approximate.", "A shell's centre is the mean energy of the middle 80% of its filled states, over all its element's atoms, and its marks are the means around their 10% and 90% points. Its count includes its share of the bonds, so a formally empty shell has one too.", "Energies are from the Fermi level, and states are counted down to −17 eV. A shell may have gaps between its marks, so its centre is a mean and needn't be a level. Weight in a distant band can pull a mark far out, and the centre too.", "Densities of states are of both spins, and are converged to about 5%, except beside narrow peaks and in dips. Those at the Fermi level are averaged over about 0.1 eV, so beside a steep edge they take in its tail.", "The rest of the states lies in shells that aren't named, such as most elements' outer s, or in no orbital, as between the atoms. Most metals' empty p shells aren't projected on, so their neighbours' counts and shares take in part of that weight.", "The empty d shell of Ca is projected on for the shares, and not for the counts.", "The d shell of Ca is wide enough to take in part of the neighbours' states, so its weight at the Fermi level can be too high."], "values": {"filled_shells": {"Al 3p": {"electrons_per_atom": 3.4, "centre_eV": -1.24, "lower_mark_eV": -3.0, "upper_mark_eV": -0.3}}, "states_at_the_fermi_level_per_eV_per_atom": 0.64, "mean_states_per_eV_per_atom_in_ranges_from_the_fermi_level": {"−1.5 to 0 eV": 0.63, "−0.3 to 0 eV": 0.69, "0 to 0.3 eV": 0.59, "0 to 1.5 eV": 0.54}, "shares_at_the_fermi_level_percent": {"Ca 3d": 48, "Al 3p": 20, "the rest": 32}, "states_at_the_fermi_level_per_eV_per_atom_of_its_element": {"Ca 3d": 0.61, "Al 3p": 0.78}}, "structure": {"cell": {"a": 5.429, "b": 16.326, "c": 7.883}, "sites": [["Ca", "4k", 0, 0, 0.2586], ["Ca", "8n", 0, 0.3284, 0.2671], ["Mg", "2b", 0.5, 0, 0], ["Mg", "2c", 0.5, 0, 0.5], ["Mg", "4i", 0, 0.1653, 0], ["Al", "4j", 0, 0.1594, 0.5]], "relaxed_in": "r²SCAN", "starting_structure": "a calculated one from the Alexandria database"}, "ground_state": {"method": "r²SCAN", "program": "our DFT code", "energy_above_hull_meV_per_atom": 43, "magnetic_order": "none"}, "notes_on_the_results": {"notes": ["Within 1.5 eV of the Fermi level the density of states, per eV and atom and averaged over about 0.1 eV, is highest (0.79) at −0.45 eV. Within 1.5 eV of the Fermi level it is lowest (0.44) at the lower end of that range."]}, "run_times": {"this_property": ["Our DFT code, r²SCAN single point with density of states, 2 runs (12 atoms, 245 k-points, 1,521-point k-mesh for the density of states): 21 to 22 s each on 16 vCPUs (AMD EPYC).", "Of these, the runs added for the analysis of the shells (methods run: r²SCAN) used 5.9 vCPU-minutes.", "Of these, the runs added for the analysis of the Fermi level (methods run: r²SCAN) used 5.6 vCPU-minutes.", "A calculation may also rest on runs that weren't added for it."]}}